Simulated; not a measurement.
{"formula": "CsPbCl3", "space_group": "Pm-3m", "property": "relaxed structure and ground state", "method": {"name": "rVV10", "program": "VASP 6.6.1", "in_general": "The crystal is relaxed with density functional theory in VASP, a plane-wave PAW code, using rVV10, a nonlocal van der Waals functional, with spin. DFT starts from a learned potential's guess (PET-MAD or PET-OMat) where that lies near the starting structure, and from the starting structure too where the guess goes far. A few collinear magnetic orders are tried wherever a moment survives, and the relaxation keeps the starting symmetry unless such an order lowers it. All this is at 0 K, for perfectly ordered crystals, without zero-point energy, spin–orbit coupling or a Hubbard U. VASP gives the energies, forces and stresses, and our own optimiser moves the atoms and the cell, with the stress corrected for the finite cutoff.", "caveats": ["Spin–orbit coupling, which is left out, may narrow this gap. In our tests on 186 insulators with lead, pooled over methods from PBE and r²SCAN to hybrids and G₀W₀, it took 0.3 eV off the gap in the median, and up to 1.4."]}, "values": {"volume_Å3_per_atom": 36.57, "density_g_per_cm3": 4.05, "formation_energy_eV_per_atom": -1.695, "band_gap_eV": 2.0, "least_direct_gap_eV": 2.0, "magnetic_order": "none"}, "structure": {"cell": {"a": 5.676}, "sites": [["Cs", "1a", 0, 0, 0], ["Pb", "1b", 0.5, 0.5, 0.5], ["Cl", "3c", 0, 0.5, 0.5]], "relaxed_in": "rVV10", "starting_structure": "a calculated one from the Materials Project", "before_relaxation": {"space_group": "Pm-3m", "cell": {"a": 5.68}, "sites": [["Cs", "1a", 0, 0, 0], ["Pb", "1b", 0.5, 0.5, 0.5], ["Cl", "3c", 0, 0.5, 0.5]]}}, "notes_on_the_results": {"notes": ["Relaxed CsPbCl₃: space group Pm-3m, 5 atoms in the primitive cell, 36.57 Å³ per atom, 4.05 g/cm³", "Neighbours: Cs has 12 Cl at 4.01 Å [CsCl₁₂ cuboctahedron]. Pb has 6 Cl at 2.84 Å [PbCl₆ octahedron]. Cl has 2 Pb at 2.84 Å (180° apart) and 4 Cs at 4.01 Å.", "Formation energy: −1.695 eV per atom, from bcc Cs (space group Im-3m), fcc Pb (space group Fm-3m) and Cl₂ molecules.", "Magnetism: no moments survive from a start with parallel spins.", "Band gap (rVV10): 2.00 eV, direct, at R. Spin–orbit coupling, which is left out, may narrow this gap. In our tests on 186 insulators with lead, pooled over methods from PBE and r²SCAN to hybrids and G₀W₀, it took 0.3 eV off the gap in the median, and up to 1.4."]}, "run_times": {"this_calculation": ["VASP, rVV10 single point (5 atoms, 32 k-points, spin-polarised, light settings): 38 s on 16 vCPUs (AMD EPYC).", "The learned potential PET-OMat, finite-difference Hessian to precondition DFT's relaxation, 2 runs (5 atoms): 7 to 9 s each on 4 vCPUs (AMD EPYC).", "VASP, rVV10 relaxation, 2 runs (5 atoms): 60 s (108 k-points, 3 steps) and 85 s (32 k-points, 4 steps) on 16 vCPUs (AMD EPYC).", "VASP, rVV10 single point with band energies (5 atoms, 54 k-points, bands at 31 k-points): 16 s on 16 vCPUs (AMD EPYC).", "Together these used 54 vCPU-minutes."]}}